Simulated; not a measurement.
{"formula": "La", "space_group": "P6_3/mmc", "property": "the elastic constants, and the bulk, shear and Young's moduli", "method": {"name": "small strains, starting from the crystal as relaxed in revPBE", "program": "our DFT code", "run_in": "revPBE", "as_run": ["Our DFT code strained the relaxed crystal, in revPBE."], "in_general": "The cell is strained slightly along each independent direction, its atoms are relaxed, and the elastic constants are read from the stresses, in the ground state's own method and magnetic order. The moduli are Hill's means for a dense polycrystal at 0 K. They say how a perfect crystal gives at first, and nothing of when it yields or breaks. Our DFT code, VASP or ABINIT gives the forces and stresses, and our own scripts fit the constants to them. Outside our DFT code they also relax the atoms, and they correct VASP's stress for its cutoff."}, "notes": ["Our DFT code strained the relaxed crystal, in revPBE."], "values": {"bulk_modulus_in_GPa": 24, "shear_modulus_in_GPa": 15, "Young's_modulus_in_GPa": 37}, "structure": {"cell": {"a": 3.813, "c": 12.244}, "sites": [["La", "2a", 0, 0, 0], ["La", "2c", "1/3", "2/3", 0.25]], "relaxed_in": "revPBE", "starting_structure": "a measured one from the Crystallography Open Database"}, "notes_on_the_results": {"notes": ["Elastic constants in GPa (atoms relaxed under strains of about 2%, x along a and y in the plane of a and b): C₁₁ = 44.9, C₁₂ = 16.1, C₁₃ = 10.9, C₃₃ = 48.3, C₄₄ = 13.3.", "A polycrystal, by Hill's mean: bulk modulus 23.8 GPa, shear modulus 14.8 GPa, Young's modulus 36.7 GPa, Poisson's ratio 0.24."]}, "run_times": {"this_calculation": ["Our DFT code, revPBE relaxation in a fixed cell for the elastic constants, 4 runs (4 atoms, 2,166 k-points): from 4 s (1 step) to 45 s (3 steps) on 16 vCPUs, summing to 83 s."]}}